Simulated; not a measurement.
{"formula": "Na3Mg2FeO6", "space_group": "C2/m", "property": "magnetic ordering temperature, exchange couplings and magnons", "method": {"name": "r²SCAN+U (U = 2.5 eV on Fe) fit to collinear orders' energies, with a classical Monte Carlo", "program": "The DFT code and UppASD 6.0.2", "known_error": "On oxides and fluorides with a U it was mostly too low, and came within a quarter of the measured ordering temperature for 7 of 9 in our first test but only 1 of 11 in a second, where it gave 0.1 to 2 times the measured one, and it was far too high for a ferromagnetic iodide."}, "notes": ["These values belong to the calculated collinear order, which may well not be the real one, and another order would have others.", "The couplings are from the energies of collinear orders, with the relaxed crystal held. 10 runs were made, in cells of up to 24 atoms. The k-meshes have 45 to 48 points.", "The model leaves out anisotropy, which can hold a collinear order against a small gain.", "The Curie–Weiss temperature is much rougher than an ordering temperature, and can have the wrong sign where couplings compete.", "A coupling's neighbours are the number of such pairs that an atom of its first site has, on average.", "With the same couplings, quantum spins S would have mean-field and Curie–Weiss temperatures (S + 1)/S times as large as these classical ones.", "With a U the couplings and magnons may still be too strong. Classical spins order too low, which can hide that in the temperature.", "The remaining notes are on the crystal's structure and ground state.", "In our tests on oxides, the gap in r²SCAN with a U missed measured ones by 0.5 eV on average, and was about as often too wide as too narrow.", "r²SCAN+U can choose the wrong magnetic order, or give one to a crystal that really has none."], "caution": "Some of these results are doubtful; see the notes after them.", "values": {"curie_temperature_K": null, "mean_field_temperature_K": null, "curie_weiss_temperature_K": 15, "model_keeps_the_order": false, "magnon_bandwidth_meV": null, "mean_spins_with_what_they_induce_μB": {"Fe": 3.0}, "chief_couplings": [{"pair": "Fe–Fe", "distance_Å": 5.18, "neighbours": 4, "J_meV": 0.77}, {"pair": "Fe–Fe", "distance_Å": 5.18, "neighbours": 2, "J_meV": 0.59}, {"pair": "Fe–Fe", "distance_Å": 5.58, "neighbours": 2, "J_meV": -0.09}, {"pair": "Fe–Fe", "distance_Å": 6.32, "neighbours": 2, "J_meV": -0.17}, {"pair": "Fe–Fe", "distance_Å": 6.99, "neighbours": 4, "J_meV": 0.06}]}, "structure": {"cell": {"a": 5.181, "b": 8.968, "c": 5.577, "beta": 108.2}, "sites": [["Na", "2a", 0, 0, 0], ["Na", "4g", 0, 0.3326, 0], ["Mg", "4h", 0, 0.1666, 0.5], ["Fe", "2d", 0, 0.5, 0.5], ["O", "4i", 0.2603, 0, 0.6968], ["O", "8j", 0.2199, 0.3465, 0.6996]], "relaxed_in": "r²SCAN+U (U = 2.5 eV on Fe)", "starting_structure": "a calculated one from the Alexandria database"}, "ground_state": {"method": "r²SCAN+U", "program": "dft", "energy_above_hull_meV_per_atom": 0, "magnetic_order": "ferromagnetic", "kind_of_order_is_decided_in_this_method": false}, "notes_on_the_results": {"notes": ["They are fitted to E = −Σ J e·e over pairs of unit vectors, so a positive J favours parallel spins. There are 5 couplings, out to 7.0 Å, which take in those of longer bonds. They have as many terms as there are energies, so nothing tests the fit. One of the orders lies 0.29 meV per spin below the calculated order.", "All of one atom's couplings add up to: Fe +3.98 meV.", "Cooled in UppASD, the model ends in another collinear order, 0.29 meV per spin below this order. That gain is 12.6% of the cooled state's energy. In that state the Fe–Fe pairs at 6.32 Å that are parallel in this order have a mean cosine of −1.00, and the Fe–Fe pairs at 6.99 Å that are parallel in this order have a mean cosine of −1.00.", "In a classical Monte Carlo (UppASD) the cooled state orders at 12 K, against 18 K in mean field. Since that state isn't the collinear order that was calculated, neither of its temperatures is given as a value.", "The remaining notes are on the crystal's structure and ground state.", "The magnetic order is undecided, since the lowest states are too close to rank with confidence.", "The gap depends on the order: in r²SCAN+U and on the same k-points, another state, with opposed spins and no net moment, has a gap that is 0.16 eV wider."]}, "run_times": {"this_property": ["r²SCAN+U single point, 10 runs (24 atoms, spin-polarised): from 4 s (45 k-points) to 11 s (48 k-points) on 16 vCPUs, summing to 75 s.", "UppASD, classical Heisenberg Monte Carlo temperature scan with the model's ground state (1 spin and 7 couplings per cell, supercells of some thousands of spins): 19 s on 16 vCPUs (Intel Xeon).", "Together these used 25 vCPU-minutes."]}}